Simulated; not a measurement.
{"formula": "UO2", "space_group": "Fm-3m", "property": "relaxed structure and ground state", "method": {"name": "BLYP", "program": "dft", "in_general": "The crystal is relaxed with density functional theory in a plane-wave PAW code, using BLYP, a GGA functional, with spin. DFT starts from a learned potential's guess (PET-MAD or PET-OMat) where that lies near the starting structure, and from the starting structure too where the guess goes far. A few collinear magnetic orders are tried wherever a moment survives, and the relaxation keeps the starting symmetry unless such an order lowers it. All this is at 0 K, for perfectly ordered crystals, without zero-point energy, spin–orbit coupling, a Hubbard U or long-range dispersion forces.", "caveats": ["The moments on uranium are the spins alone, without the orbital moment, which opposes the spin and is usually as large or larger. The real moments on uranium, and their order, may be quite different, or they may vanish.", "The ground state's runs didn't search the filling of the open d or f shell, so a state of lower energy, perhaps with a gap, may have been missed."]}, "notes": ["The moments on uranium are the spins alone, without the orbital moment, which opposes the spin and is usually as large or larger. The real moments on uranium, and their order, may be quite different, or they may vanish.", "Uranium has no stable isotope, so this crystal is radioactive."], "caution": "Some of these results are doubtful; see the notes after them.", "values": {"volume_Å3_per_atom": 13.87, "density_g_per_cm3": 10.78, "formation_energy_eV_per_atom": -3.502, "band_gap_eV": 0.0, "magnetic_order": "ferromagnetic", "net_spin_moment_μB_per_formula_unit": 2.0, "largest_atomic_spin_moment_μB": 1.71}, "structure": {"cell": {"a": 5.5}, "sites": [["U", "4a", 0, 0, 0], ["O", "8c", 0.25, 0.25, 0.25]], "relaxed_in": "BLYP", "starting_structure": "a measured one from the Crystallography Open Database", "before_relaxation": {"space_group": "Fm-3m", "cell": {"a": 5.468}, "sites": [["U", "4a", 0, 0, 0], ["O", "8c", 0.25, 0.25, 0.25]]}}, "measured": ["Measured at an unlisted temperature: a = 5.468 Å (Wyckoff, Crystal Structures, volume 1, 1963; COD 9009049). The relaxed volume is 1.8% larger."], "notes_on_the_results": {"notes": ["Relaxed UO₂: space group Fm-3m, 3 atoms in the primitive cell, 13.87 Å³ per atom, 10.78 g/cm³", "Neighbours: U has 8 O at 2.38 Å [UO₈ cube]. O has 4 U at 2.38 Å. The shortest U–U distance is 3.89 Å.", "Formation energy: −3.502 eV per atom, from α-U (space group Cmcm) and O₂ molecules.", "Magnetism: ferromagnetic, with a net moment of 2.00 μB per formula unit (μ₀M = 0.560 T). The moments within atomic spheres, whose radii are about 0.4 of each atom's shortest bond and so grow with it, are U 1.71, O −0.04 μB.", "This is the lowest state found from 15 collinear starts. On the structure relaxed from parallel spins, rougher runs with fewer k-points give the states these energies in meV per U, by the share of U–U pairs that are opposed: parallel, 0; 1/4 at 3.89 Å and half at 5.50 Å, +31; 1/3 at 3.89 Å and 1/3 at 5.50 Å, +80; half at 3.89 Å and all at 5.50 Å, +95. With each relaxed and with the full k-points, the best other state lies 25 meV per U higher. The best other state turns over less often than the simplest orders do, as with two layers up and two down, or unevenly, as with one spin in four. The lowest of those simplest orders lies at +85 meV per U with the full k-points. The list leaves out further states, from +99 up.", "The fillings of the 5f orbitals in these states weren't compared, so some of the difference between them may not be a coupling of the spins. A test from parallel spins can end in the filling that they have here, and so can't rule that out.", "Band gap (BLYP): none, so it is a metal. The density of states at the Fermi level, averaged over about 0.1 eV, is 2.05 per eV per atom. Its spin polarisation is 100%, in favour of the majority spin. It is a half-metal: the minority spin has a gap of 3.83 eV, with the Fermi level 3.39 eV above the gap's lower edge. But BLYP puts the filled 5f levels of uranium too high and the empty ones too low, which can close a gap, and makes what is said of the two spins unreliable. Such salts are usually insulators, so the real crystal may well have a gap."], "on_the_method": {"caveats": ["Band gap (BLYP): none, so it is a metal. The density of states at the Fermi level, averaged over about 0.1 eV, is 2.05 per eV per atom. Its spin polarisation is 100%, in favour of the majority spin. It is a half-metal: the minority spin has a gap of 3.83 eV, with the Fermi level 3.39 eV above the gap's lower edge. But BLYP puts the filled 5f levels of uranium too high and the empty ones too low, which can close a gap, and makes what is said of the two spins unreliable. Such salts are usually insulators, so the real crystal may well have a gap."]}}, "run_times": {"this_calculation": ["BLYP single point, 19 runs: from 1 s (3 atoms, 6×6×6 k-mesh, spin-polarised) to 15 s (6 atoms, 1,323 k-points, spin-polarised) on 4 vCPUs (AMD EPYC), summing to 1.8 min.", "BLYP single point (12 atoms, 1,728 k-points, spin-polarised): 19 s on 16 vCPUs (AMD EPYC).", "BLYP relaxation, 4 runs (spin-polarised): from 8 s (3 atoms, 1,024 k-points, 8 steps) to 19 s (3 atoms, 6,912 k-points, 2 steps) on 4 vCPUs (AMD EPYC), summing to 50 s.", "BLYP relaxation (12 atoms, 256 k-points, spin-polarised, 6 steps): 12 s on 16 vCPUs (AMD EPYC).", "BLYP single point with band energies, 3 runs (3 atoms, 6,912 k-points, spin-polarised): from 6 s (bands at 15 k-points) to 8 s (bands at 177 k-points) on 4 vCPUs (AMD EPYC), summing to 21 s.", "Together these used 20 vCPU-minutes."]}}